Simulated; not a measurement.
{"formula": "RuP", "space_group": "Pnma", "property": "Raman spectrum", "method": {"name": "harmonic modes at Γ, from force constants by displacements in r²SCAN", "program": "The DFT code, with our own scripts for the modes and their symmetries", "known_error": "In our tests on 8 metals, half of 23 measured Raman lines were met within 2.1%, but three were 13 to 15% off."}, "notes": ["Only a few kinds of bond are examined in naming a mode's motion, so it may also stretch others.", "The lines' areas aren't calculated.", "Scattering by magnons is left out.", "The k-points can move a metal's low modes far: in our tests a denser mesh raised one by half in one metal, and made a large imaginary one real in another."], "caution": "Some of these results are doubtful; see the notes after them.", "structure": {"cell": {"a": 5.527, "b": 3.187, "c": 6.121}, "sites": [["Ru", "4c", 0.0109, 0.25, 0.2068], ["P", "4c", 0.3101, 0.25, 0.9338]], "relaxed_in": "r²SCAN", "starting_structure": "a calculated one from the Materials Project"}, "values": {"lines_allowed_by_symmetry": 12, "strongest_line_cm-1": null, "strongest_line_percent_of_area": null, "strongest_line_efficiency_1e-9_per_cm_per_sr": null, "total_efficiency_1e-9_per_cm_per_sr": null, "lines": [{"frequency_cm-1": 89, "symmetry": "Ag", "kinetic_energy_and_motion": "Ru 100%"}, {"frequency_cm-1": 134, "symmetry": "B3g", "kinetic_energy_and_motion": "Ru 86%"}, {"frequency_cm-1": 138, "symmetry": "B1g", "kinetic_energy_and_motion": "Ru 92%"}, {"frequency_cm-1": 217, "symmetry": "Ag", "kinetic_energy_and_motion": "Ru 90%"}, {"frequency_cm-1": 241, "symmetry": "B2g", "kinetic_energy_and_motion": "Ru 99%"}, {"frequency_cm-1": 284, "symmetry": "Ag", "kinetic_energy_and_motion": "P 95%"}, {"frequency_cm-1": 289, "symmetry": "B2g", "kinetic_energy_and_motion": "Ru 95%"}, {"frequency_cm-1": 309, "symmetry": "B1g", "kinetic_energy_and_motion": "P 92%; stretches Ru–P"}, {"frequency_cm-1": 331, "symmetry": "B2g", "kinetic_energy_and_motion": "P 99%; stretches Ru–P"}, {"frequency_cm-1": 334, "symmetry": "B3g", "kinetic_energy_and_motion": "P 86%"}, {"frequency_cm-1": 386, "symmetry": "Ag", "kinetic_energy_and_motion": "P 95%; stretches Ru–P"}, {"frequency_cm-1": 447, "symmetry": "B2g", "kinetic_energy_and_motion": "P 96%; stretches Ru–P"}], "optical_modes_by_where_symmetry_allows_them": {"Raman": "4Ag + 2B1g + 4B2g + 2B3g", "infrared": "3B1u + B2u + 3B3u", "neither Raman nor infrared": "2Au"}}, "ground_state": {"method": "r²SCAN", "program": "dft", "energy_above_hull_meV_per_atom": 0, "magnetic_order": "antiferromagnetic"}, "notes_on_the_results": {"notes": ["In r²SCAN the crystal has no gap, so any laser would be in resonance.", "A separate calculation of its harmonic spectrum, by frozen waves, found no imaginary mode at its own wavevectors.", "The remaining notes are on the crystal's structure and ground state.", "DFT often gives a metal weak moments that the real one lacks, so this one's may not be real."]}, "run_times": {"this_property": ["r²SCAN finite-difference Γ-point phonons with their ground state (8 atoms, 792 k-points, spin-polarised): 8.3 min on 16 vCPUs (AMD EPYC)."]}}